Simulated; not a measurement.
{"formula": "CdGeAs2", "space_group": "I-42d", "property": "an insulator's quasiparticle gap, as photoemission measures it", "method": {"name": "G₀W₀, starting from the crystal as relaxed in r²SCAN+rVV10", "program": "dft", "settings": {"start": "HSE06"}, "as_run": ["G₀W₀ from HSE06, by the DFT code, on the structure that r²SCAN+rVV10 relaxed in the DFT code, with the screening's full dependence on frequency and without spin–orbit coupling or phonons."], "by_quantity": ["band gap, least direct gap: G₀W₀ from HSE06"], "in_general": "One step of many-body perturbation theory corrects a starting functional's band edges for screened exchange and correlation. Excitons, phonons and spin–orbit coupling, which usually lower absorption edges, are left out. Started from r²SCAN it averaged 0.1 eV above 24 simple solids' measured gaps, and started from HSE06 0.3, scattering by 0.2. From r²SCAN, shallow filled d levels left gaps too narrow, by 1.4 eV in CuCl and 0.5 in ZnO, probably partly because our basis is incomplete. The DFT code calculates the quasiparticle levels. Our own scripts extrapolate them in plane waves and k-points, interpolate the corrections onto the crystal's denser bands, and for heavy atoms may estimate spin–orbit coupling from its effect in r²SCAN."}, "notes": ["G₀W₀ from HSE06, by the DFT code, on the structure that r²SCAN+rVV10 relaxed in the DFT code, with the screening's full dependence on frequency and without spin–orbit coupling or phonons."], "structure": {"cell": {"a": 5.956, "c": 11.243}, "sites": [["Cd", "4a", 0, 0, 0], ["Ge", "4b", 0, 0, 0.5], ["As", "8d", 0.2784, 0.25, 0.125]], "relaxed_in": "r²SCAN+rVV10", "starting_structure": "a calculated one from the Materials Project"}, "values": {"band_gap_by_G₀W₀_from_HSE06_in_eV": 0.62, "least_direct_gap_by_G₀W₀_from_HSE06_in_eV": 0.62, "excess_of_the_least_direct_gap_over_the_band_gap_by_G₀W₀_from_HSE06_in_eV": 0}, "notes_on_the_results": {"notes": ["Band gap by G₀W₀: 0.62 eV, direct, at Γ.", "In HSE06, G₀W₀'s two edge states lie 0.52 eV apart. With bare exact exchange in place of HSE06's exchange and correlation they would lie 5.0 eV apart, so screening takes back 4.4 eV. The quasiparticles' weights Z are 0.76 at the top and 0.77 at the bottom.", "Convergence: 75 k-points, with the screening and the empty bands cut off at 100 eV, give an unconverged 0.72 eV. Extrapolating the mesh, from 32 and 75 points, changes that by +0.05 eV. Extrapolating the basis, by runs with harder PAW files and cutoffs of up to 260 eV on a coarser mesh, and by a remainder that is fitted to higher cutoffs in small cells, changes it by −0.14 eV. The numerical error is about ±0.07 eV, mostly from the basis.", "Spin–orbit coupling narrows r²SCAN's gap by 0.05 eV."], "on_the_method": {"caveats": ["The numerical error is about ±0.07 eV, mostly from the basis."], "uncertainty_of_the_calculation": {"band gap": "0.07 eV"}}}, "run_times": {"this_calculation": ["G₀W₀@HSE06 quasiparticle energies with their ground state, 5 runs (8 atoms): from 3.2 min (4 k-points, 1,024 bands, 165 eV screening cutoff) to 18 min (4 k-points, 1,963 bands, 260 eV screening cutoff) on 16 vCPUs (AMD EPYC), summing to 54 min.", "G₀W₀@HSE06 quasiparticle energies with their ground state (8 atoms, 4 k-points, 517 bands, 100 eV screening cutoff): 3.3 min on 4 vCPUs (AMD EPYC).", "r²SCAN+rVV10 single point with band energies (8 atoms, 147 k-points, bands at 11 k-points): 14 s on 4 vCPUs (AMD EPYC).", "r²SCAN single point, 2 runs (8 atoms): 9 s (75 k-points) and 12 s (200 k-points) on 4 vCPUs (AMD EPYC).", "r²SCAN single point with band energies, 5 runs (8 atoms): from 6 s (75 k-points, bands at 6 k-points) to 40 s (147 k-points, bands at 70 k-points) on 4 vCPUs, summing to 79 s.", "r²SCAN+SOC single point with band energies (8 atoms, 75 k-points, with a search for the band edges over many further k-points): 45 s on 16 vCPUs (AMD EPYC).", "r²SCAN+SOC single point with band energies (8 atoms, 75 k-points, bands at 6 k-points): 37 s on 4 vCPUs (AMD EPYC).", "Together these used 15 vCPU-hours."]}}